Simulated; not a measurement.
{"formula": "V6CrMn", "space_group": "Amm2", "property": "electric field gradients and quadrupole couplings", "method": {"name": "r²SCAN", "program": "dft", "known_error": "In our tests on 74 crystals, none a known magnet or with a U, 83 quadrupole couplings lay typically 10% from the measured ones, but small ones can be far off, and in four salts with nearly degenerate d orbitals Fe's Mössbauer splittings were mostly 1.6 to 3 times too large."}, "notes": ["The gradients are for atoms at rest. Vzz is the tensor's principal value of largest size. A coupling is the size of eQVzz/h, for the isotope's tabulated quadrupole moment Q (Stone, IAEA, INDC(NDS)-0833, 2021). A site's number counts its element's sites in the structure's order.", "The gradients are those of the magnetic state, whose order, uneven filling of the orbitals or slight distortion can give a site a gradient or an asymmetry that the structure's symmetry forbids. Where it makes a site's atoms differ, the largest is given. An NQR line leaves out the hyperfine field of that order, which would split it.", "The remaining notes are on the crystal's structure and ground state.", "r²SCAN puts the magnetic metals Cr, Fe and Co too low in energy beside many of their compounds, so one that has been made can seem unstable, most of all where that element is among its competing phases.", "r²SCAN can give a metal moments that are too large, or that the real one lacks, and can choose the wrong order."], "caution": "Some of these results are doubtful; see the notes after them.", "values": {"sites": {"V1": {"Vzz_1e21_V_per_m2": -0.18, "asymmetry": 0.92, "Vzz_axis": "along b", "isotope": "51V", "quadrupole_coupling_size_MHz": 0.222, "highest_NQR_line_MHz": 0.043}, "V2": {"Vzz_1e21_V_per_m2": 1.39, "asymmetry": 0.21, "Vzz_axis": "along b", "isotope": "51V", "quadrupole_coupling_size_MHz": 1.75, "highest_NQR_line_MHz": 0.373}, "V3": {"Vzz_1e21_V_per_m2": 0.42, "asymmetry": 0.4, "Vzz_axis": "towards a neighbouring V", "isotope": "51V", "quadrupole_coupling_size_MHz": 0.531, "highest_NQR_line_MHz": 0.112}, "V4": {"Vzz_1e21_V_per_m2": 0.27, "asymmetry": 0.99, "isotope": "51V", "quadrupole_coupling_size_MHz": 0.334, "highest_NQR_line_MHz": 0.064}, "Cr": {"Vzz_1e21_V_per_m2": -1.01, "asymmetry": 0.02, "isotope": "53Cr", "quadrupole_coupling_size_MHz": 3.68, "highest_NQR_line_MHz": 1.84}, "Mn": {"Vzz_1e21_V_per_m2": -0.61, "asymmetry": 0.25, "isotope": "55Mn", "quadrupole_coupling_size_MHz": 4.84, "highest_NQR_line_MHz": 1.43}}}, "structure": {"cell": {"a": 4.175, "b": 5.946, "c": 8.347}, "sites": [["V", "2a", 0, 0, 0], ["V", "2b", 0.5, 0, 0.2304], ["V", "4d", 0, 0.2458, 0.7406], ["V", "4e", 0.5, 0.2448, 0.4893], ["Cr", "2a", 0, 0, 0.4893], ["Mn", "2b", 0.5, 0, 0.7401]], "relaxed_in": "r²SCAN", "starting_structure": "a calculated one from the Alexandria database"}, "ground_state": {"method": "r²SCAN", "program": "dft", "energy_above_hull_meV_per_atom": 30, "magnetic_order": "ferrimagnetic"}, "notes_on_the_results": {"notes": ["By Löwdin's projections, V2's d orbitals hold 4.04 electrons, and dxy + dx²−y² − (dxz + dyz)/2 − dz² is 0.00, with z along the axis of Vzz; V3's d orbitals hold 3.99 electrons, and dxy + dx²−y² − (dxz + dyz)/2 − dz² is −0.03, with z along the axis of Vzz; V4's d orbitals hold 3.98 electrons, and dxy + dx²−y² − (dxz + dyz)/2 − dz² is +0.01, with z along the axis of Vzz. These counts move charge from anions to cations, so they compare only between sites with like neighbours, and to about 0.03 electron. A positive imbalance makes Vzz more positive, but uneven p orbitals, which aren't counted, often outweigh it.", "At Cr and Mn, a coarser mesh of k-points may change the gradient by up to a quarter, or by 0.04 × 10²¹ V/m² where it is small.", "Where the asymmetry is near 1, Vzz's sign and axis say little."]}, "run_times": {"this_property": ["r²SCAN single point with electric field gradients, 2 runs (8 atoms, spin-polarised): 3.7 min (1,936 k-points) and 8.1 min (3,920 k-points) on 16 vCPUs (Intel Xeon).", "r²SCAN single point (8 atoms, 864 k-points, spin-polarised): 2.1 min on 16 vCPUs (Intel Xeon).", "Together these used 3.7 vCPU-hours."]}}